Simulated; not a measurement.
{"formula": "Sr2Ir3PtGa4", "space_group": "P-4m2", "property": "electric field gradients and quadrupole couplings", "method": {"name": "r²SCAN", "program": "our DFT code", "known_error": "These runs use's own PAW data, which differ from the ground state's."}, "notes": ["The gradients are for atoms at rest. Vzz is the tensor's principal value of largest size. A coupling is the size of eQVzz/h, for the isotope's tabulated quadrupole moment Q (Stone, IAEA, INDC(NDS)-0833, 2021). A site's number counts its element's sites in the structure's order.", "Spin–orbit coupling is left out, which can move the gradients at and beside Ir and Pt. In our tests it moved some heavy elements' by next to nothing, and Bi's in Bi₂Se₃ by over half.", "We haven't compared a gradient at Pt with measurement, so the known error doesn't cover it."], "caution": "Some of these results are doubtful; see the notes after them.", "structure": {"cell": {"a": 4.293, "c": 10.347}, "sites": [["Sr", "2g", 0, 0.5, 0.2472], ["Ir", "1a", 0, 0, 0], ["Ir", "2g", 0, 0.5, 0.6279], ["Pt", "1b", 0.5, 0.5, 0], ["Ga", "1c", 0.5, 0.5, 0.5], ["Ga", "1d", 0, 0, 0.5], ["Ga", "2g", 0, 0.5, 0.8717]], "relaxed_in": "r²SCAN", "starting_structure": "a calculated one from the Alexandria database"}, "values": {"sites": {"Sr": {"Vzz_1e21_V_per_m2": -1.08, "asymmetry": 0.97, "isotope": "87Sr", "quadrupole_coupling_size_MHz": 7.93, "highest_NQR_line_MHz": 1.22}, "Ir1": {"Vzz_1e21_V_per_m2": 16.7, "asymmetry": 0.0, "Vzz_axis": "along c", "isotope": "191Ir", "quadrupole_coupling_size_MHz": 329, "highest_NQR_line_MHz": 164}, "Ir2": {"Vzz_1e21_V_per_m2": -14.1, "asymmetry": 0.04, "Vzz_axis": "along c (towards a neighbouring Ga)", "isotope": "191Ir", "quadrupole_coupling_size_MHz": 278, "highest_NQR_line_MHz": 139}, "Pt": {"Vzz_1e21_V_per_m2": 27.3, "asymmetry": 0.0}, "Ga1": {"Vzz_1e21_V_per_m2": -0.22, "asymmetry": 0.0, "isotope": "69Ga", "quadrupole_coupling_size_MHz": 0.926, "highest_NQR_line_MHz": 0.463}, "Ga2": {"Vzz_1e21_V_per_m2": -0.21, "asymmetry": 0.0, "isotope": "69Ga", "quadrupole_coupling_size_MHz": 0.887, "highest_NQR_line_MHz": 0.444}, "Ga3": {"Vzz_1e21_V_per_m2": -5.19, "asymmetry": 0.77, "isotope": "69Ga", "quadrupole_coupling_size_MHz": 21.5, "highest_NQR_line_MHz": 11.7}}}, "ground_state": {"method": "r²SCAN", "program": "our DFT code", "energy_above_hull_meV_per_atom": 33, "magnetic_order": "none"}, "repeats": [{"of": "a calculation of field gradients", "report": ["Electric field gradients at Ir, by VASP in r²SCAN, for the crystal at rest. Vzz is the tensor's principal value of largest size, in 10²¹ V/m², and η its asymmetry. C_Q is the size of eQVzz/h, for ¹⁹¹Ir, which has spin 3/2 and Q = +816 mb. Every atom is held where it was in our DFT code's calculation of the field gradients.", "Ir1: Vzz = +24.8 along c and η = 0, so ¹⁹¹Ir has C_Q = 489 MHz and its NQR line at 245 MHz.", "Ir2: Vzz = −17.5 along c (towards a neighbouring Ga) and η = 0.04, so ¹⁹¹Ir has C_Q = 346 MHz and its NQR line at 173 MHz.", "Of these sites Ir1 counts, since its gradient is the largest.", "Vzz at other sites: Sr +1.18 (with η = 0.97, so of unsure sign), Pt +35.1, Ga1 −0.18, Ga2 −0.18, Ga3 −4.59.", "Spin–orbit coupling is left out, which can move the gradients at and beside Ir and Pt.", "The number of sites follows from the structure, which the repeat holds, so it isn't checked.", "In our repeats of about 150 crystals, VASP's gradients of over 10²¹ V/m² at Os to Hg differed in size from those of our DFT code by a median 19%, and were the larger four times in five."]}], "notes_on_the_results": {"notes": ["By Löwdin's projections in our DFT code, Ir1's d orbitals hold 8.15 electrons, and dxy + dx²−y² − (dxz + dyz)/2 − dz² is −0.19, with z along the axis of Vzz; Ir2's d orbitals hold 8.22 electrons, and dxy + dx²−y² − (dxz + dyz)/2 − dz² is +0.05, with z along the axis of Vzz. These counts move charge from anions to cations, so they compare only between sites with like neighbours, and to about 0.03 electron. A positive imbalance makes Vzz more positive, but uneven p orbitals, which aren't counted, often outweigh it.", "The gradient at Pt is what is left of large parts that cancel.", "The gradient at Ir1 and Ir2 is less sure than the known error says.", "At Sr, Pt, Ga1, Ga2 and Ga3, a coarser mesh of k-points may change the gradient by up to a quarter, or by 0.04 × 10²¹ V/m² where it is small.", "Where the asymmetry is near 1, Vzz's sign and axis say little."]}, "run_times": {"this_property": ["Our DFT code, r²SCAN single point with electric field gradients (10 atoms, 2,048 k-points): 3.4 min on 4 vCPUs (Intel Xeon).", "Our DFT code, r²SCAN single point with electric field gradients on a coarser k-mesh as a check (10 atoms, 968 k-points): 35 s on 4 vCPUs (Intel Xeon).", "Our DFT code, r²SCAN single point (10 atoms, 486 k-points): 44 s on 4 vCPUs (AMD EPYC).", "Together these used 19 vCPU-minutes."]}}